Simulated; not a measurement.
{"formula": "Zn2PdF8", "space_group": "C2/m", "property": "band gap", "method": {"name": "HSE06, without phonons or spin–orbit coupling, but for the values that name the coupling", "program": "dft", "known_error": "We have no test on such crystals, and in our tests on nine compounds of Pd, Pt or Ir without moments, none an oxide, fluoride or chloride, HSE06 missed the measured gap by 0.3 eV on average, either way."}, "notes": ["If this gap lies between the filled and the empty d levels of Pd, excitations within that shell can absorb light far below it.", "HSE06's band edges were sought on its k-mesh, at points where the ground state's bands lie at or near their edges, and where its own levels pointed to a narrower gap. So a place that symmetry doesn't fix is usually taken from those bands, and is only rough.", "Coordinates of k are in the reciprocal axes of the conventional cell."], "structure": {"cell": {"a": 9.19, "b": 6.773, "c": 4.188, "beta": 91.94}, "sites": [["Zn", "4i", 0.3791, 0, 0.2353], ["Pd", "2a", 0, 0, 0], ["F", "4i", 0.1687, 0, 0.2823], ["F", "4i", 0.4025, 0, 0.7369], ["F", "8j", 0.103, 0.2026, 0.7774]], "relaxed_in": "r²SCAN", "starting_structure": "a calculated one from the Alexandria database"}, "values": {"band_gap_eV": 3.72, "gap_type": "indirect", "valence_top_at": "Γ", "conduction_bottom_at": "zone-boundary point k = (1, 0, 0)", "least_direct_gap_eV": 3.83, "least_direct_gap_at": "near k = (1.01, 0, −0.45)", "band_gap_with_spin_orbit_eV": 3.72}, "ground_state": {"method": "r²SCAN", "program": "dft", "energy_above_hull_meV_per_atom": 58, "band_gap_eV": 2.04, "magnetic_order": "none"}, "notes_on_the_results": {"notes": ["Spin–orbit coupling doesn't change the gap in r²SCAN on this structure, and so is taken not to change HSE06's."]}, "run_times": {"this_property": ["HSE06 single point with band energies (11 atoms, 80 k-points, bands at 7 k-points): 23 s on 16 vCPUs (AMD EPYC).", "r²SCAN+SOC single point with band energies (11 atoms, 80 k-points, with a search for the band edges over many further k-points): 11 s on 16 vCPUs (AMD EPYC).", "Together these used 9.1 vCPU-minutes.", "Of these, the runs added for a study of the band edges with spin–orbit coupling (methods run: r²SCAN+SOC) used 2.9 vCPU-minutes.", "A calculation may also rest on runs that weren't added for it."]}}